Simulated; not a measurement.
{"formula": "BaCuNpSe3", "space_group": "P2_1/m", "property": "refractive index and optical absorption", "method": {"name": "r²SCAN+rVV10 by independent particles, moved to HSE06's gap, without excitons, local fields, phonons or spin–orbit coupling", "program": "dft", "known_error": "In our test on PbTe, whose gap spin–orbit coupling nearly closes, this method falsely made it a solar cell of 28% efficiency."}, "notes": ["Spin–orbit coupling, which is left out, splits a partly filled f shell, and may change the gap and this spectrum markedly.", "The onsets share the error of HSE06's gap. We have no test on such magnets, and in our tests on four magnetic dioxides of actinides HSE06 missed the measured gap by 0.3 eV on average.", "Coordinates of k are in the reciprocal axes of the conventional cell.", "The remaining notes are on the crystal's structure and ground state.", "A partly filled 5f shell has several states in r²SCAN, and a calculation can end in one that is up to 0.1 eV per atom above the lowest, with another gap and another ranking of the magnetic orders.", "The ground state's moments on neptunium are the spins alone, without the orbital moments that spin–orbit coupling brings. The real moments on neptunium, and their order, may be quite different, or they may vanish.", "r²SCAN puts the filled 5f levels of neptunium too high and the empty ones too low, so the real gap may be much wider than r²SCAN's.", "With spin–orbit coupling a gap in r²SCAN+rVV10 is usually too narrow, so it needn't be nearer the real one than the gap without.", "r²SCAN+rVV10 can choose the wrong magnetic order, or give one to a crystal that really has none."], "caution": "Some of these results are doubtful; see the notes after them.", "values": {"refractive_index_at_long_wavelengths": 2.7, "electronic_permittivity": 7.28, "refractive_index_at_589_nm": 2.82, "refractive_index_at_589_nm_by_polarisation": {"at 4° from a": 2.65, "nearly perpendicular to the ab plane": 2.74, "along b": 3.1}, "birefringence_at_long_wavelengths": 0.327, "birefringence_at_589_nm": 0.456, "abbe_number": null, "onset_of_direct_absorption_at_1_per_μm_eV": 1.28, "onset_above_band_gap_eV": 0.28, "onset_of_direct_absorption_at_10_per_μm_eV": 2.36, "direct_absorption_at_589_nm_per_μm": 5.2, "efficiency_of_an_ideal_solar_cell_0.5_μm_thick_by_direct_absorption_percent": 23.3}, "structure": {"cell": {"a": 4.215, "b": 10.856, "c": 7.27, "beta": 106.87}, "sites": [["Ba", "2e", 0.2534, 0.25, 0.5096], ["Cu", "2e", 0.5263, 0.25, 0.0656], ["Np", "2a", 0, 0, 0], ["Se", "2e", 0.9296, 0.25, 0.8633], ["Se", "4f", 0.3632, 0.5677, 0.7252]], "relaxed_in": "r²SCAN+rVV10", "starting_structure": "a calculated one from the Open Quantum Materials Database"}, "ground_state": {"method": "r²SCAN+rVV10", "program": "dft", "energy_above_hull_meV_per_atom": 0, "magnetic_order": "ferromagnetic", "kind_of_order_is_decided_in_this_method": false}, "notes_on_the_results": {"notes": ["Spin–orbit coupling takes much of r²SCAN+rVV10's gap, so this spectrum, which lacks it, may be far from the real one.", "Every transition is moved up by 0.80 eV, which makes the least direct gap 1.22 eV, as in HSE06. The band gap in HSE06 is 0.99 eV, and without phonons nothing is absorbed between the two.", "The transition across r²SCAN+rVV10's least direct gap, at the zone-boundary point k = (0, 0, 0.5), is forbidden or nearly so: its Kane energy 2|p|²/m is under 0.01 eV. The first transition at that point whose mean Kane energy is 1 eV or more lies 0.77 eV higher.", "Some polarisation reaches 1 per μm at 1.25 eV, and at 2.16 eV all of them do, a spread of 0.91 eV. The first polarisation lies along a and the last along b, 90° apart.", "Up to 8 eV, the mean ε₂, smoothed by 0.1 eV, has peaks of 2.9 at 2.6 eV and 8.2 at 4.9 eV.", "Light of 589 nm lies above the direct gap, so the index there is the real part of a complex one, which we haven't tested and which can change fast with the wavelength. The mean index rises by 0.0618 from 656 to 486 nm, for an Abbe number of 29.5, which doesn't count, since the crystal absorbs at or near those wavelengths.", "Sunlight (AM1.5G) offers 48.6 mA/cm² above the band gap of 0.99 eV, of which a film 500 nm thick on a mirror, with no reflection at its front, absorbs 36.3 by direct transitions. With only the radiative loss of a perfect absorber with that gap, a film's efficiency would be 23.3%. That is as uncertain as the absorption near the edge.", "The shift exceeds the gap that it corrects, so the strength of the absorption near the edge is uncertain. Where that absorption is strong, the index is uncertain too, even at long wavelengths. In a magnet one shift for all transitions is crude, and those within an ion's own shell, which colour many such crystals, are missing. With Np, spin–orbit coupling could lower the edge by anything from almost nothing to about 1.2 eV, and no value from this spectrum is corrected for that. If p, d or f levels of Np form a band edge, spin–orbit coupling mixes them, which can brighten a weak or forbidden transition, though not one that parity forbids, and can shrink the spread between polarisations. r²SCAN+rVV10 misplaces the f levels of Np, so the transitions from or to them are unreliable.", "The remaining notes are on the crystal's structure and ground state.", "The crystal's structure is within 0.1 Å of space group Cmcm.", "The magnetic order is undecided, since the lowest states are too close to rank with confidence.", "The gap depends on the order: in r²SCAN+rVV10 and on the same k-points, another state, with opposed spins and no net moment, has a gap that is 0.19 eV wider."]}, "run_times": {"this_property": ["HSE06 single point with band energies, 2 runs (12 atoms, 24 k-points, bands at 5 k-points, spin-polarised): 6.8 to 75 min each on 16 vCPUs.", "PBEsol+U single point, with its SCF unconverged (12 atoms, 8 k-points, spin-polarised): 86 s on 4 vCPUs (Intel Xeon).", "PBEsol+U single point, 2 runs (12 atoms, 8 k-points, spin-polarised): 22 s to 5.8 min each on 4 vCPUs (Intel Xeon).", "PBEsol+U search for the lowest filling of the orbitals (12 atoms, 8 k-points, spin-polarised, light settings): 4.7 min on 4 vCPUs (Intel Xeon).", "r²SCAN+rVV10 single point with independent-particle optics (12 atoms, 120 k-points, 92 empty bands, k·p interpolation between the k-points, spin-polarised): 31 min on 32 vCPUs (Intel Xeon).", "r²SCAN+rVV10 single point with independent-particle optics (12 atoms, 120 k-points, 1 k-point for the optics, 50 empty bands, spin-polarised): 17 min on 16 vCPUs (Intel Xeon).", "Together these used 44 vCPU-hours."]}}